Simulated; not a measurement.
{"formula": "La5Sc", "space_group": "Cmmm", "property": "magnetic moments under pressure", "method": {"name": "r²SCAN, from cells of slightly less and more volume with the shape and atoms relaxed, at 0 K", "program": "dft", "known_error": "In our tests of r²SCAN on three strongly magnetic metals, the net moment's fall with pressure was within 12% of the measured one in two of them, but three times too small in YFe₂, and in 29 crystals whose d ln m/d ln V was 1 or more, another meta-GGA found no magnetic order in half, and typically differed by a factor of two in the rest."}, "notes": ["The remaining notes are on the crystal's structure and ground state.", "r²SCAN can give a metal moments that are too large, or that the real one lacks, and can choose the wrong order."], "caution": "The crystal's structure or ground state is in some doubt; see the notes after the results.", "values": {"log_moment_slope_with_log_volume": 3.32, "hydrostatic_bulk_modulus_GPa": 23.5}, "structure": {"cell": {"a": 5.228, "b": 15.642, "c": 5.222}, "sites": [["La", "2a", 0, 0, 0], ["La", "4i", 0, 0.3347, 0], ["La", "4j", 0, 0.1657, 0.5], ["Sc", "2c", 0.5, 0, 0.5]], "relaxed_in": "r²SCAN", "starting_structure": "a calculated one from the Alexandria database"}, "ground_state": {"method": "r²SCAN", "program": "dft", "energy_above_hull_meV_per_atom": 35, "magnetic_order": "ferromagnetic", "kind_of_order_is_decided_in_this_method": false}, "notes_on_the_results": {"notes": ["With 2% less and more volume (steps of 0.02 in ln V), and the shape and atoms relaxed, in the same magnetic order, the pressure changes by +0.48 and −0.46 GPa, which is a bulk modulus of 23.5 GPa. Each 1% of volume changes a by 0.35%, b by 0.29% and c by 0.36%.", "The integral of the spin density's size, which is 0.66 μB per atom, changes by −6.90% when squeezed and by +6.39% when stretched, so d ln m/d ln V is 3.32. The net moment changes by −0.046 and +0.039 μB per formula unit.", "The remaining notes are on the crystal's structure and ground state.", "The magnetic order is undecided, since the lowest states are too close to rank with confidence."]}, "run_times": {"this_property": ["r²SCAN relaxation in a fixed cell, 6 runs (6 atoms, 400 k-points, spin-polarised): from 22 s (2 steps) to 61 s (1 step) on 16 vCPUs, summing to 4.1 min."]}}